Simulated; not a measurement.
{"formula": "CdSnSbAs", "space_group": "Cc", "property": "surface energy and work function", "of": {"face": "(0 2 1)", "terminations": ["CdSn, with CdSn at 0.17 Å and Sb2As2 at 0.99 Å beneath it as cut", "Sb2As2, with CdSn at 0.82 Å beneath it as cut"]}, "method": {"name": "r²SCAN+rVV10 on a slab", "program": "dft", "known_error": "In our r²SCAN tests, work functions were 0.2 eV too low on average and up to 0.7 (37 faces of 16 crystals), and five elements' mean surface energies within 21% of measurement; compounds' are untested."}, "notes": ["The surface stress is rough: in our test on one face of a metal, it went from 0.8 to 1.9 N/m with the mesh and the thickness.", "The cut breaks 1.5 Cd–As (2.64 Å), 1.5 Cd–Sb (2.82 Å), 1.5 Sn–As (2.63 Å) and 1.5 Sn–Sb (2.81 Å) bonds per nm², for the two new faces together.", "The slab's two sides differ, so its energy and stress are their means, and any pair of numbers is in the order of the terminations.", "The slab is bare and stoichiometric. A learned potential (PET-OMat) chose its cut and starting positions, from which r²SCAN+rVV10 relaxed it, with its middle held. A reconstruction may have been missed, and no other thickness was tried.", "The values leave out spin–orbit coupling."], "caution": "Some of these results are doubtful; see the notes after them.", "values": {"mean_surface_energy_J_per_m2": 0.55, "work_function_eV": null, "mean_tensile_surface_stress_averaged_over_directions_N_per_m": 0.3, "outer_atoms_move_out_from_slab_middle_A": [{"Cd": -0.86, "Sn": 0.28}, {"Sb": {"least": -0.94, "greatest": 0.29}, "As": {"least": -1.22, "greatest": 0.39}}]}, "structure": {"cell": {"a": 8.949, "b": 8.951, "c": 7.598, "beta": 125.32}, "sites": [["Cd", "4a", 0, 0.1382, 0], ["Sn", "4a", 0.0237, 0.3849, 0.5001], ["Sb", "4a", 0.1389, 0.1237, 0.7504], ["As", "4a", 0.1379, 0.3771, 0.2497]], "relaxed_in": "r²SCAN+rVV10", "starting_structure": "a calculated one from the Open Quantum Materials Database", "slab": {"atoms": 24, "thickness_A": 10.9, "surface_cell": {"a": 7.65, "b": 8.95, "gamma": 90.6}}}, "ground_state": {"method": "r²SCAN+rVV10", "program": "dft", "energy_above_hull_meV_per_atom": 9, "magnetic_order": "none"}, "notes_on_the_results": {"notes": ["The crystal has next to no gap, but the slab has one of 0.46 eV, and its Fermi level is taken at the middle of that. So its levels are unreliable, and aren't given as values.", "Relaxing forms new Sb–As bonds of 2.77 Å.", "It moves As atoms by up to 1.7 Å, so the values are of a face that has rearranged, and may no longer end as it was cut.", "The remaining notes are on the crystal's structure and ground state.", "The ground state's bands, in r²SCAN+rVV10, touch or overlap only slightly, and that functional can close a real gap."]}, "run_times": {"this_property": ["The learned potential PET-OMat, first guess at the structure, which DFT may not use (8 atoms): 10 s on 4 vCPUs (AMD EPYC).", "The learned potential PET-OMat, screening and relaxations of candidate slabs, 3 runs (at most 112 atoms): from 43 s (1 face) to 5.0 min (14 faces) on 16 vCPUs, summing to 7.0 min.", "r²SCAN+rVV10 relaxation in a fixed cell, 5 runs (cell with vacuum): from 77 s (24 atoms, 30 k-points, 6 steps) to 6.3 min (48 atoms, 20 k-points, 11 steps) on 16 vCPUs (AMD EPYC), summing to 14 min.", "r²SCAN+rVV10 single point, 10 runs: from 21 s (8 atoms, 891 k-points) to 3.4 min (48 atoms, 40 k-points, cell with vacuum) on 16 vCPUs (AMD EPYC), summing to 16 min.", "r²SCAN+rVV10 single point with band energies, 3 runs (cell with vacuum): from 2.3 min (24 atoms, 56 k-points, bands at 20 k-points) to 4.2 min (48 atoms, 45 k-points, bands at 17 k-points) on 16 vCPUs (AMD EPYC), summing to 10 min.", "Together these used 13 vCPU-hours.", "These runs were for 5 cuts of its faces together."]}}